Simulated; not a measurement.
{"formula": "ScCo5Zn7", "space_group": "Imm2", "property": "electric field gradients and quadrupole couplings", "method": {"name": "r²SCAN", "program": "dft", "known_error": "In our tests on 74 crystals, none a known magnet or with a U, 83 quadrupole couplings lay typically 10% from the measured ones, but small ones can be far off, and in four salts with nearly degenerate d orbitals Fe's Mössbauer splittings were mostly 1.6 to 3 times too large."}, "notes": ["The gradients are for atoms at rest. Vzz is the tensor's principal value of largest size. A coupling is the size of eQVzz/h, for the isotope's tabulated quadrupole moment Q (Stone, IAEA, INDC(NDS)-0833, 2021). A site's number counts its element's sites in the structure's order.", "The gradients are those of the magnetic state, whose order, uneven filling of the orbitals or slight distortion can give a site a gradient or an asymmetry that the structure's symmetry forbids. Where it makes a site's atoms differ, the largest is given. An NQR line leaves out the hyperfine field of that order, which would split it.", "The remaining notes are on the crystal's structure and ground state.", "r²SCAN puts the magnetic metals Cr, Fe and Co too low in energy beside many of their compounds, so one that has been made can seem unstable, most of all where that element is among its competing phases.", "r²SCAN can give a metal moments that are too large, or that the real one lacks, and can choose the wrong order."], "caution": "Some of these results are doubtful; see the notes after them.", "structure": {"cell": {"a": 4.844, "b": 8.446, "c": 8.509}, "sites": [["Sc", "2a", 0, 0, 0], ["Co", "2b", 0, 0.5, 0.2934], ["Co", "8e", 0.2464, 0.2431, 0.7812], ["Zn", "2a", 0, 0, 0.3448], ["Zn", "2a", 0, 0, 0.675], ["Zn", "2b", 0, 0.5, 0.7511], ["Zn", "4d", 0, 0.2926, 0.5279], ["Zn", "4d", 0, 0.3415, 0.0309]], "relaxed_in": "r²SCAN", "starting_structure": "a calculated one from the Alexandria database"}, "values": {"sites": {"Sc": {"Vzz_1e21_V_per_m2": 1.6, "asymmetry": 0.34, "Vzz_axis": "along a", "isotope": "45Sc", "quadrupole_coupling_size_MHz": 8.51, "highest_NQR_line_MHz": 1.8}, "Co1": {"Vzz_1e21_V_per_m2": -2.75, "asymmetry": 0.06, "isotope": "59Co", "quadrupole_coupling_size_MHz": 27.9, "highest_NQR_line_MHz": 5.97}, "Co2": {"Vzz_1e21_V_per_m2": -0.91, "asymmetry": 0.32, "isotope": "59Co", "quadrupole_coupling_size_MHz": 9.23, "highest_NQR_line_MHz": 1.96}, "Zn1": {"Vzz_1e21_V_per_m2": 6.87, "asymmetry": 0.87, "isotope": "67Zn", "quadrupole_coupling_size_MHz": 20.3, "highest_NQR_line_MHz": 5.48}, "Zn2": {"Vzz_1e21_V_per_m2": 6.5, "asymmetry": 0.79, "isotope": "67Zn", "quadrupole_coupling_size_MHz": 19.2, "highest_NQR_line_MHz": 5.26}, "Zn3": {"Vzz_1e21_V_per_m2": -6.57, "asymmetry": 0.84, "isotope": "67Zn", "quadrupole_coupling_size_MHz": 19.4, "highest_NQR_line_MHz": 5.26}, "Zn4": {"Vzz_1e21_V_per_m2": -8.4, "asymmetry": 0.41, "isotope": "67Zn", "quadrupole_coupling_size_MHz": 24.8, "highest_NQR_line_MHz": 7.21}, "Zn5": {"Vzz_1e21_V_per_m2": -7.66, "asymmetry": 0.01, "isotope": "67Zn", "quadrupole_coupling_size_MHz": 22.6, "highest_NQR_line_MHz": 6.77}}}, "ground_state": {"method": "r²SCAN", "program": "dft", "energy_above_hull_meV_per_atom": 7, "magnetic_order": "ferromagnetic"}, "notes_on_the_results": {"notes": ["At Co1, Co2, Zn1, Zn2, Zn3, Zn4 and Zn5, a coarser mesh of k-points may change the gradient by up to a quarter, or by 0.04 × 10²¹ V/m² where it is small.", "Where the asymmetry is near 1, Vzz's sign and axis say little."]}, "run_times": {"this_property": ["r²SCAN single point with electric field gradients, 2 runs (13 atoms, spin-polarised): 77 s (500 k-points) and 2.6 min (1,215 k-points) on 16 vCPUs (AMD EPYC)."]}}